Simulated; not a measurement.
{"conductor": "TiN (rock salt)", "space_group": "Fm-3m (225)", "shape": "a free-standing wire along [111]", "atoms_in_the_bare_cut's_repeat": "Ti48N48", "nominal_diameter_nm_at_r²SCAN's_lattice": 1.26, "series": ["The wires of TiN (rock salt) along [111]", "Conductors' bare wires of about 1.25 nm in diameter"], "about": "The ballistic conductance counts the channels that are open along the current, with the atoms at rest. It's the most that this perfect periodic structure could pass, with ideal contacts, and isn't a resistivity: a real line conducts far less once it's longer than a mean free path, and roughness can scatter its surface's states most.", "method": "Plane-wave PAW DFT in VASP, in r²SCAN, PBEsol and RPBE, at 450 eV, with the datasets N and Ti_pv, about 11 Å of vacuum and no dipole correction. The structure is r²SCAN's, and in PBEsol and RPBE it's scaled evenly to that method's own bulk volume, without being relaxed again. The self-consistent run, which gives the work function, has a Gaussian smearing of 0.06 eV, and k-points that span 60 Å or more. In its fixed potential we took the bands and their slopes at 27 k-points in r²SCAN, on a mesh that is 3 times as fine near the Fermi level. Our own script then continued each level linearly across its cell of that mesh, found the chemical potential at 300 K, and averaged the number of open channels over the electrons' energies. The bulk's values are calculated likewise, along the same direction. The nominal diameter and cross-section are those of a cylinder that holds the conductor's atoms at the bulk's mean volume for an atom. The excess energy is at 0 K, over as much of the bulk crystal as its atoms make. 1 fΩ m² is 10⁻¹⁵ Ω m², and one quantum is 77.5 µS.", "structure_found_by": "Of the round cuts of about this diameter through the crystal, we took the one that breaks the fewest bonds for its girth and keeps near the formula, by a count of bonds and not by DFT. It keeps r²SCAN's bulk lattice along its axis, in the shortest repeat. PBEsol relaxed all its atoms, both as cut and from a shaken start with no symmetry. The shaken one ended no lower, to within 22 meV, so r²SCAN then relaxed the other. Longer repeats and other packings weren't searched, so it needn't be the lowest form, and a real wire might reconstruct or break up. r²SCAN's relaxation has 0.1 eV of smearing, and k-points that span 40 Å or more. With those it also tried a start with parallel moments and one with mixed signs. The cell is 0.460 eV lower with moments, so it was relaxed again with them, and the other methods start from those. Each method's final run also started from larger moments, whose state is taken, with no further relaxation, if it's over 3 meV lower. Another magnetic order may be lower still.", "tests": "Our sums gave free electrons' exact conductance within 1% in one, two and three dimensions, but they can miscount at a node or a small gap, usually upwards, unless the mesh there is very fine. Several metals' bulk conductances are within about 1% of those that a second code, our DFT code, gave by another method, and CoSi's and CuAl2's within 3%. A finer mesh moved most tested bulks' by at most about 1%. In six wires, of Cu, Ru, Mo, NiAl, CoSi and NbAs, a cutoff of 600 eV, 5 Å more vacuum or denser k-points in the self-consistent run moved r²SCAN's conductance by at most 1.3%, its excess energy by 0.2% and its work function by 0.09 eV (2%). Two other settings matter more. ", "lab_check": "The conductance hasn't been checked against measurements. The work functions missed our check, on 24 clean faces of ten elements, in films of 1.5 nm or more, against Derry, Kern and Worth's recommended values (as arXiv:1902.07811 quotes them). On average r²SCAN's were 0.28 eV (5.9%) off, PBEsol's 0.20 eV (4.2%) and RPBE's 0.41 eV (8.7%), mostly too low, where our mark was 5%. Their changes between faces were 38 to 43% off, against a mark of 35%, though about 89% had the right sign.", "doubts": ["Some of these results are doubtful; see the notes after them."], "results": {"r²SCAN": {"ballistic_conductance_along": {"[111]": {"in_quanta_of_2e2_over_h": 5.02, "per_area_of_the_cross_section_per_fOhm_m2": 0.313, "the_bulk's_per_fOhm_m2": 1.32, "over_the_bulk's": 0.238, "quanta_with_the_chemical_potential_shifted_by_eV": {"-0.2": 4.91, "-0.1": 5.43, "+0.1": 5.19, "+0.2": 5.17}, "percent_in_the_up_spin": 51, "conductivity_over_the_bulk's_if_all_states_had_one_lifetime": 0.0794}}, "density_of_states_at_the_chemical_potential_per_eV_and_atom_of_the_conductor": 0.378, "the_bulk's_density_of_states": 0.409, "work_function_eV": 3.34, "excess_energy_eV_per_atom": 0.567, "excess_energy_per_nominal_surface_J_m2": 3.01, "moments_in_the_atoms'_spheres_muB": {"least": -0.05, "most": 0.35, "sum": 4.47}}, "PBEsol": {"lengths_scaled_by": 0.9933, "ballistic_conductance_along": {"[111]": {"in_quanta_of_2e2_over_h": 5.14, "per_area_of_the_cross_section_per_fOhm_m2": 0.325, "the_bulk's_per_fOhm_m2": 1.33, "over_the_bulk's": 0.244, "quanta_with_the_chemical_potential_shifted_by_eV": {"-0.2": 4.76, "-0.1": 4.82, "+0.1": 5.21, "+0.2": 6.37}, "percent_in_the_up_spin": 60, "conductivity_over_the_bulk's_if_all_states_had_one_lifetime": 0.0622}}, "density_of_states_at_the_chemical_potential_per_eV_and_atom_of_the_conductor": 0.465, "the_bulk's_density_of_states": 0.404, "work_function_eV": 3.2, "excess_energy_eV_per_atom": 0.577, "excess_energy_per_nominal_surface_J_m2": 3.1, "moments_in_the_atoms'_spheres_muB": {"least": -0.02, "most": 0.17, "sum": 2.53}}, "RPBE": {"lengths_scaled_by": 1.0095, "ballistic_conductance_along": {"[111]": {"in_quanta_of_2e2_over_h": 5.41, "per_area_of_the_cross_section_per_fOhm_m2": 0.331, "the_bulk's_per_fOhm_m2": 1.29, "over_the_bulk's": 0.256, "quanta_with_the_chemical_potential_shifted_by_eV": {"-0.2": 4.89, "-0.1": 4.96, "+0.1": 5.19, "+0.2": 5.84}, "percent_in_the_up_spin": 55, "conductivity_over_the_bulk's_if_all_states_had_one_lifetime": 0.0769}}, "density_of_states_at_the_chemical_potential_per_eV_and_atom_of_the_conductor": 0.476, "the_bulk's_density_of_states": 0.44, "work_function_eV": 3.13, "excess_energy_eV_per_atom": 0.462, "excess_energy_per_nominal_surface_J_m2": 2.41, "moments_in_the_atoms'_spheres_muB": {"least": -0.03, "most": 0.24, "sum": 3.24}}}, "agreement_on_the_conductance_per_area": {"[111]": {"range_across_methods_as_percent_of_their_mean": 6, "it_is": "below the bulk's in every method"}}, "inside_the_wire": {"about": "In r²SCAN. The shares of the conductance along [111] weigh each state by its projections on the atoms' spheres, which favour d orbitals.", "a_bond_joins_atoms_of_the_ideal_cut_within_A": 2.54, "percent_of_the_bulk's_bonds_lost": 17, "mean_change_in_a_bond's_length_percent": -1.8, "widest_distance_across_between_nuclei_A": 11.8, "percent_of_atoms_that_lost_a_bond": 44, "percent_of_the_conductance_on_those": 57}, "structure_in_r²SCAN": {"repeat_A": [[7.3346, 0.0, 0.0]], "currents'_directions": {"[111]": [1.0, 0.0, 0.0]}, "atoms_A": [["Ti", 0.0, 4.935, 9.518], ["N", 3.667, 4.913, 9.505], ["Ti", 2.444, 6.614, 9.518], ["Ti", 4.89, 5.775, 10.971], ["N", 6.113, 6.637, 9.505], ["N", 1.221, 5.775, 10.998], ["Ti", 4.891, 5.775, 8.017], ["Ti", 2.443, 4.055, 10.996], ["N", 1.223, 5.775, 8.029], ["N", 6.111, 4.065, 10.99], ["Ti", 0.0, 7.495, 10.996], ["N", 3.667, 7.485, 10.99], ["Ti", 2.436, 4.063, 8.007], ["Ti", 4.899, 3.19, 9.517], ["N", 6.117, 4.09, 8.047], ["N", 1.217, 3.239, 9.521], ["Ti", 0.011, 7.488, 8.006], ["Ti", -0.011, 4.903, 12.484], ["N", 3.663, 7.46, 8.048], ["N", 3.671, 4.924, 12.439], ["Ti", 4.883, 8.36, 9.517], ["Ti", 2.452, 6.647, 12.483], ["N", 1.228, 8.311, 9.522], ["N", 6.107, 6.626, 12.439], ["Ti", -0.034, 4.916, 6.456], ["N", 3.645, 4.905, 6.474], ["N", 3.69, 2.283, 11.013], ["Ti", 0.034, 2.273, 11.032], ["Ti", 2.483, 6.635, 6.457], ["Ti", 4.852, 3.134, 12.52], ["N", 1.197, 3.153, 12.522], ["N", 6.138, 6.646, 6.473], ["Ti", 0.0, 2.328, 8.012], ["N", 3.667, 2.271, 7.98], ["N", 6.089, 9.267, 11.014], ["Ti", 2.411, 9.276, 11.032], ["Ti", 4.923, 8.416, 12.52], ["N", 1.246, 8.397, 12.521], ["Ti", 2.446, 9.223, 8.012], ["Ti", 4.889, 5.775, 13.983], ["N", 6.114, 9.278, 7.98], ["N", 1.22, 5.774, 14.048], ["Ti", 4.697, 3.096, 6.357], ["Ti", 2.638, 1.278, 9.505], ["N", 1.136, 3.172, 6.467], ["N", 6.198, 1.411, 9.516], ["Ti", 2.248, 3.955, 14.147], ["N", 1.311, 8.38, 6.468], ["N", 6.024, 4.016, 14.025], ["Ti", 5.087, 8.455, 6.355], ["Ti", -0.191, 10.272, 9.506], ["N", 3.582, 10.138, 9.514], ["Ti", 0.191, 7.593, 14.145], ["N", 3.752, 7.533, 14.025], ["Ti", 2.442, 1.627, 12.398], ["N", 6.11, 1.531, 12.453], ["Ti", 4.892, 5.776, 5.213], ["N", 1.224, 5.776, 5.101], ["Ti", 2.315, 4.025, 5.133], ["Ti", 5.019, 0.683, 10.922], ["N", 6.015, 4.055, 5.053], ["N", 1.32, 0.628, 10.987], ["N", 3.567, 2.35, 13.967], ["Ti", -0.136, 2.432, 13.955], ["Ti", 0.137, 7.527, 5.131], ["N", 3.767, 7.496, 5.054], ["Ti", 0.0, 9.924, 12.398], ["N", 3.667, 10.019, 12.453], ["Ti", 2.342, 1.601, 6.592], ["Ti", 4.993, 0.734, 8.093], ["N", 6.063, 1.534, 6.523], ["N", 1.271, 0.642, 8.069], ["Ti", 4.757, 10.869, 10.921], ["Ti", 2.578, 9.117, 13.955], ["N", 1.126, 10.921, 10.987], ["N", 6.209, 9.2, 13.967], ["Ti", 0.105, 9.951, 6.593], ["Ti", -0.106, 4.909, 15.324], ["N", 3.718, 10.015, 6.523], ["N", 3.617, 4.882, 15.414], ["N", 1.176, 10.91, 8.069], ["Ti", 4.791, 10.814, 8.091], ["Ti", 2.544, 6.639, 15.322], ["N", 6.159, 6.667, 15.416], ["Ti", 0.296, -0.046, 9.54], ["N", 3.927, -0.125, 9.495], ["Ti", -0.296, 2.465, 5.193], ["N", 3.407, 2.387, 5.147], ["Ti", 2.742, 9.085, 5.192], ["Ti", 4.593, 3.265, 15.274], ["N", 6.375, 9.166, 5.147], ["N", 0.959, 3.264, 15.367], ["Ti", 2.151, 11.596, 9.542], ["Ti", 5.183, 8.285, 15.274], ["N", 5.853, 11.674, 9.494], ["N", 1.482, 8.284, 15.366]], "their_moments_muB": [0.04, 0.0, 0.04, 0.04, 0.0, 0.0, 0.0, 0.0, 0.0, 0.0, 0.0, 0.0, -0.01, -0.01, 0.0, 0.0, -0.02, -0.02, 0.0, 0.0, -0.02, -0.02, 0.0, 0.0, 0.01, -0.01, -0.01, 0.01, 0.01, 0.01, -0.01, -0.01, -0.04, -0.02, -0.01, 0.01, 0.01, -0.01, -0.04, -0.04, -0.02, -0.02, 0.05, 0.05, -0.01, -0.01, 0.05, -0.01, -0.01, 0.05, 0.05, -0.01, 0.05, -0.01, 0.11, -0.01, 0.11, -0.01, 0.21, 0.21, -0.02, -0.02, -0.02, 0.21, 0.22, -0.02, 0.11, -0.01, 0.14, 0.14, -0.01, -0.01, 0.22, 0.21, -0.02, -0.02, 0.14, 0.14, -0.01, -0.01, -0.01, 0.14, 0.14, -0.01, 0.34, 0.0, 0.34, 0.0, 0.34, 0.34, 0.0, 0.0, 0.34, 0.34, 0.0, 0.0]}, "notes_on_the_results": {"doubts": ["It has moments in r²SCAN, unlike the bulk in these runs. r²SCAN tends to overestimate a metal's moments, so they may be too large or spurious."]}, "run_times": ["r²SCAN relaxation of a bulk crystal, in VASP, 2 runs (2 atoms): 19 to 41 s each on 16 vCPUs (AMD EPYC).", "r²SCAN bands of a bulk crystal, in VASP (2 atoms): 343 s on 16 vCPUs (Intel Xeon).", "PBEsol relaxation of a bulk crystal, in VASP, 2 runs (2 atoms): 12 to 13 s each on 16 vCPUs (AMD EPYC, Intel Xeon).", "PBEsol bands of a bulk crystal, in VASP (2 atoms): 87 s on 16 vCPUs (Intel Xeon).", "RPBE relaxation of a bulk crystal, in VASP, 2 runs (2 atoms): 11 to 15 s each on 16 vCPUs (AMD EPYC, Intel Xeon).", "RPBE bands of a bulk crystal, in VASP (2 atoms): 105 s on 16 vCPUs (Intel Xeon).", "PBEsol relaxation of a wire, in VASP, 2 runs (96 atoms): 15,082 to 19,636 s each on 32 vCPUs (AMD EPYC, Intel Xeon).", "r²SCAN relaxation of a wire, in VASP, 2 runs (96 atoms): 7,365 to 11,332 s each on 32 vCPUs (AMD EPYC, Intel Xeon).", "r²SCAN single point of a wire, in VASP, 3 runs (96 atoms): 5,513 to 8,962 s each on 32 vCPUs (AMD EPYC, Intel Xeon).", "r²SCAN relaxation of a wire, in VASP, which ended unfinished (96 atoms): 14,218 s on 32 vCPUs (AMD EPYC).", "r²SCAN bands of a wire, in VASP (96 atoms): 41,002 s on 32 vCPUs (AMD EPYC).", "r²SCAN single point of a bulk crystal, in VASP (2 atoms): 54 s on 16 vCPUs (AMD EPYC).", "PBEsol bands of a wire, in VASP (96 atoms): 18,457 s on 32 vCPUs (AMD EPYC).", "PBEsol single point of a wire, in VASP (96 atoms): 4,662 s on 32 vCPUs (AMD EPYC).", "PBEsol single point of a bulk crystal, in VASP (2 atoms): 20 s on 16 vCPUs (AMD EPYC).", "RPBE bands of a wire, in VASP (96 atoms): 37,404 s on 32 vCPUs (AMD EPYC).", "RPBE single point of a wire, in VASP (96 atoms): 4,631 s on 32 vCPUs (AMD EPYC).", "RPBE single point of a bulk crystal, in VASP (2 atoms): 24 s on 16 vCPUs (AMD EPYC)."]}